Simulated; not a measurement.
{"series": "Mn adatoms at steps of Ir", "what_changes": "the step", "about": "These values are gathered from the members' own records, and the series may have further members that aren't given here. A pair of members is compared in the methods that have both. The methods disagree on it if two put it in opposite orders, each by more than any stated margin, and it's otherwise too close to tell if one is within that margin. Signs are counted likewise. A percentage is null where the mean size is within the margin. Agreement between methods doesn't show that they're right.", "quantities": [{"quantity": "barrier for hopping along the step's foot, in eV", "methods_and_checks": ["Plane-wave PAW in the DFT code. Sites and paths were searched on a learned potential that was corrected to each member's first method, and were converged in every semilocal one, while any hybrid's values are single points. The steps lie only four to six rows apart, and wider terraces weren't tried. That, the slab's thinness and its k-mesh can each move a small value by a large part of itself. A barrier for hopping is the highest saddle on the lowest route that was found from the adatom's lowest site to a copy of it, less that site's energy. Against 5 measured barriers along steps, r²SCAN+rVV10's median error is 35% (0.27 eV), and against 10 measured Ehrlich–Schwoebel barriers it is 0.15 eV (120% of their mean size), with 0.68 eV the worst. PBEsol's are 39% and 136%, and RPBE's 30% and 98%. Always guessing the median measured value would err by 18% and 0.05 eV (44%), so both miss our marks. It was noticed afterwards that one measured descent probably counts from a trap at the step's brink. Counted so, r²SCAN+rVV10's median error falls to 0.10 eV (85%), which still misses. Real steps have kinks, at which descent can be easier."], "members": [{"member": "a B step (with a triangular microfacet) of Ir(111)", "note": "Its own record lists a doubt.", "r²SCAN+rVV10": 0.386, "PBEsol": 0.457, "RPBE": 0.367}, {"member": "a close-packed step of Ir(100)", "r²SCAN+rVV10": 0.561, "PBEsol": 0.649, "RPBE": 0.538}, {"member": "an A step (with a square microfacet) of Ir(111)", "r²SCAN+rVV10": 0.576, "PBEsol": 0.668, "RPBE": 0.567}], "agreement": {"margin": 0.02, "all methods": {"on_each_member's_sign": {"agree": 3, "disagree": 0}, "on_each_pair's_order": {"agree": 2, "disagree": 0, "too_close_to_tell": 1}}, "PBEsol against r²SCAN+rVV10": {"on_each_member's_sign": {"agree": 3, "disagree": 0}, "on_each_pair's_order": {"agree": 2, "disagree": 0, "too_close_to_tell": 1}, "mean_difference": 0.0837, "mean_absolute_difference_as_percent_of_the_mean_size": 16.5, "mean_absolute_difference_in_changes_between_members_as_percent_of_their_mean_size": 11.1}, "RPBE against r²SCAN+rVV10": {"on_each_member's_sign": {"agree": 3, "disagree": 0}, "on_each_pair's_order": {"agree": 2, "disagree": 0, "too_close_to_tell": 1}, "mean_difference": -0.017, "mean_absolute_difference_as_percent_of_the_mean_size": 3.3, "mean_absolute_difference_in_changes_between_members_as_percent_of_their_mean_size": 7.4}}}, {"quantity": "Ehrlich–Schwoebel barrier, by a hop, in eV", "methods_and_checks": ["Plane-wave PAW in the DFT code. Sites and paths were searched on a learned potential that was corrected to each member's first method, and were converged in every semilocal one, while any hybrid's values are single points. The steps lie only four to six rows apart, and wider terraces weren't tried. That, the slab's thinness and its k-mesh can each move a small value by a large part of itself. An Ehrlich–Schwoebel barrier is the descent's saddle less that of the terrace's hop. Against 5 measured barriers along steps, r²SCAN+rVV10's median error is 35% (0.27 eV), and against 10 measured Ehrlich–Schwoebel barriers it is 0.15 eV (120% of their mean size), with 0.68 eV the worst. PBEsol's are 39% and 136%, and RPBE's 30% and 98%. Always guessing the median measured value would err by 18% and 0.05 eV (44%), so both miss our marks. It was noticed afterwards that one measured descent probably counts from a trap at the step's brink. Counted so, r²SCAN+rVV10's median error falls to 0.10 eV (85%), which still misses. Real steps have kinks, at which descent can be easier."], "members": [{"member": "a B step (with a triangular microfacet) of Ir(111)", "note": "Its own record lists a doubt.", "r²SCAN+rVV10": 0.323, "PBEsol": 0.269, "RPBE": 0.241}, {"member": "a close-packed step of Ir(100)", "r²SCAN+rVV10": 0.428, "PBEsol": 0.388, "RPBE": 0.32}, {"member": "an A step (with a square microfacet) of Ir(111)", "r²SCAN+rVV10": 0.202, "PBEsol": 0.19, "RPBE": 0.129}], "agreement": {"margin": 0.02, "all methods": {"on_each_member's_sign": {"agree": 3, "disagree": 0}, "on_each_pair's_order": {"agree": 3, "disagree": 0}}, "PBEsol against r²SCAN+rVV10": {"on_each_member's_sign": {"agree": 3, "disagree": 0}, "on_each_pair's_order": {"agree": 3, "disagree": 0}, "mean_difference": -0.0353, "mean_absolute_difference_as_percent_of_the_mean_size": 11.1, "mean_absolute_difference_in_changes_between_members_as_percent_of_their_mean_size": 18.6}, "RPBE against r²SCAN+rVV10": {"on_each_member's_sign": {"agree": 3, "disagree": 0}, "on_each_pair's_order": {"agree": 3, "disagree": 0}, "mean_difference": -0.0877, "mean_absolute_difference_as_percent_of_the_mean_size": 27.6, "mean_absolute_difference_in_changes_between_members_as_percent_of_their_mean_size": 15.5}}}, {"quantity": "energy at the step's foot, from the terrace, in eV", "methods_and_checks": ["Plane-wave PAW in the DFT code. Sites and paths were searched on a learned potential that was corrected to each member's first method, and were converged in every semilocal one, while any hybrid's values are single points. The steps lie only four to six rows apart, and wider terraces weren't tried. That, the slab's thinness and its k-mesh can each move a small value by a large part of itself. It is negative where the step's foot binds the adatom more strongly than the terrace does. It wasn't checked against measurements."], "members": [{"member": "a B step (with a triangular microfacet) of Ir(111)", "note": "Its own record lists a doubt.", "r²SCAN+rVV10": -0.739, "PBEsol": -0.791, "RPBE": -0.601}, {"member": "a close-packed step of Ir(100)", "r²SCAN+rVV10": -0.322, "PBEsol": -0.349, "RPBE": -0.257}, {"member": "an A step (with a square microfacet) of Ir(111)", "r²SCAN+rVV10": -1.155, "PBEsol": -1.17, "RPBE": -0.977}], "agreement": {"margin": 0.02, "all methods": {"on_each_member's_sign": {"agree": 3, "disagree": 0}, "on_each_pair's_order": {"agree": 3, "disagree": 0}}, "PBEsol against r²SCAN+rVV10": {"on_each_member's_sign": {"agree": 3, "disagree": 0}, "on_each_pair's_order": {"agree": 3, "disagree": 0}, "mean_difference": -0.0313, "mean_absolute_difference_as_percent_of_the_mean_size": 4.2, "mean_absolute_difference_in_changes_between_members_as_percent_of_their_mean_size": 4.4}, "RPBE against r²SCAN+rVV10": {"on_each_member's_sign": {"agree": 3, "disagree": 0}, "on_each_pair's_order": {"agree": 3, "disagree": 0}, "mean_difference": 0.127, "mean_absolute_difference_as_percent_of_the_mean_size": 17.2, "mean_absolute_difference_in_changes_between_members_as_percent_of_their_mean_size": 13.6}}}, {"quantity": "adsorption energy at the step's foot, in eV", "methods_and_checks": ["Plane-wave PAW in the DFT code. Sites and paths were searched on a learned potential that was corrected to each member's first method, and were converged in every semilocal one, while any hybrid's values are single points. The steps lie only four to six rows apart, and wider terraces weren't tried. That, the slab's thinness and its k-mesh can each move a small value by a large part of itself. An adsorption energy is from the clean slab and the free atom, and is negative where the atom binds. Against 26 measured adsorption energies of metal atoms, nearly all on metals, r²SCAN+rVV10's median error is 26% (0.53 eV; always guessing the measured median gives 15%), and it binds too strongly in 21. That misses our mark of 10%."], "members": [{"member": "a B step (with a triangular microfacet) of Ir(111)", "note": "Its own record lists a doubt.", "r²SCAN+rVV10": -4.731, "PBEsol": -5.016, "RPBE": -3.934}, {"member": "a close-packed step of Ir(100)", "r²SCAN+rVV10": -5.139, "PBEsol": -5.385, "RPBE": -4.292}, {"member": "an A step (with a square microfacet) of Ir(111)", "r²SCAN+rVV10": -5.138, "PBEsol": -5.376, "RPBE": -4.294}], "agreement": {"margin": 0.02, "all methods": {"on_each_member's_sign": {"agree": 3, "disagree": 0}, "on_each_pair's_order": {"agree": 2, "disagree": 0, "too_close_to_tell": 1}}, "PBEsol against r²SCAN+rVV10": {"on_each_member's_sign": {"agree": 3, "disagree": 0}, "on_each_pair's_order": {"agree": 2, "disagree": 0, "too_close_to_tell": 1}, "mean_difference": -0.256, "mean_absolute_difference_as_percent_of_the_mean_size": 5.1, "mean_absolute_difference_in_changes_between_members_as_percent_of_their_mean_size": 11.5}, "RPBE against r²SCAN+rVV10": {"on_each_member's_sign": {"agree": 3, "disagree": 0}, "on_each_pair's_order": {"agree": 2, "disagree": 0, "too_close_to_tell": 1}, "mean_difference": 0.829, "mean_absolute_difference_as_percent_of_the_mean_size": 16.6, "mean_absolute_difference_in_changes_between_members_as_percent_of_their_mean_size": 12.3}}}]}